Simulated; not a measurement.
{"material": "β-AlIn₀.₂₅Ga₀.₇₅O₃/β-Al₀.₅In₀.₂₅Ga₁.₂₅O₃ on β-Al₀.₅In₀.₂₅Ga₁.₂₅O₃(−201)", "family": "junctions of β-Ga₂O₃'s alloys", "design": {"substrate": "beta-Al0.5In0.25Ga1.25O3", "face": "-201", "first": "beta-AlIn0.25Ga0.75O3", "second": "beta-Al0.5In0.25Ga1.25O3"}, "junction": "β-AlIn₀.₂₅Ga₀.₇₅O₃/β-Al₀.₅In₀.₂₅Ga₁.₂₅O₃ on β-Al₀.₅In₀.₂₅Ga₁.₂₅O₃(−201)", "structure": "β-gallia", "substrate": "β-Al₀.₅In₀.₂₅Ga₁.₂₅O₃", "face": "(−201)", "method": {"program": "dft", "version": "0.2.0 for most permittivities and relaxations of superlattices", "settings": "PAW at 520 eV. Each layer is relaxed in r²SCAN as a strained bulk crystal. Its band edges are those of a dielectric-dependent hybrid, which is PBE0 with its share of exact exchange set once to the inverse of the layer's electronic permittivity in r²SCAN. r²SCAN adds the shifts from a finer k-mesh and from spin–orbit coupling. The potentials at the atoms of an r²SCAN superlattice line up the two layers, whose middles are held while the interfaces relax, and the barriers are the mean of its two interfaces'."}, "check_against_measurements": {"summary": "The barrier for electrons was compared with 10 measured junctions of β-(Al,Ga)₂O₃ on β-Ga₂O₃ (Bhuiyan et al., 2020, 2021 and 2023; Wakabayashi et al., 2018), each a valence offset from photoemission plus measured gaps, with up to 52% Al, which was rounded to eighths. Its mean error was 0.07 eV in a value and 0.12 eV in a change between two junctions, but nine of the ten come from one laboratory and are uncertain by 0.15 to 0.2 eV, and four are on (100), which isn't offered here since its calculated value depends by up to 0.2 eV on where the alloy's cell is cut. The barrier for holes, on which the type of alignment rests, failed its check, and the face's effect, alloys with In or more Al, other substrates and the gaps are unchecked.", "properties": {"barrier for electrons": {"bar": "met", "least_change_taken_as_resolved": "0.2 eV"}}, "failed": {"barrier for holes": "an error in a change of 0.133 eV, against a bar of 0.06 and 0.125 for predicting no change"}}, "warnings": "An alloy is one small ordered cell, the interfaces are undoped, and the atoms don't vibrate. Whether a layer could be grown, or would relax its strain, separate or take another structure, is untested.", "definitions": "The barrier for electrons is the second layer's conduction edge less the first's, and that for holes is the first's valence edge less the second's. Of the four methods, the last is the result, and the only one that the check against measurements speaks of. The substrate only sets the lattice in the plane. Strain is positive under tension, against a lattice that in an alloy is interpolated linearly between calculated ones.", "barriers_from_the_first_layer_into_the_second_eV": {"r²SCAN": {"electrons": -0.312, "holes": -0.083}, "HSE06": {"electrons": -0.287, "holes": -0.101}, "dielectric-dependent hybrid": {"electrons": -0.341, "holes": -0.206}, "that hybrid with spin–orbit coupling": {"electrons": -0.342, "holes": -0.206}}, "calculated_alignment": "straddling (type I)", "layers": [{"material": "β-AlIn₀.₂₅Ga₀.₇₅O₃", "is_an_ordered_model_of_an_alloy": true, "strains_along_the_cell_vectors_in_the_plane_percent": [0.93, 1.09], "principal_strains_in_the_plane_percent": [0.93, 1.09], "strain_along_the_growth_percent": -0.72, "mean_bonds_A": {"In–O": 2.137, "Al–O": 1.961, "Al–O in tetrahedra": 1.8, "Ga–O in tetrahedra": 1.844}, "electronic_permittivity_r2scan": 3.41, "share_of_exact_exchange": 0.293, "orbitals_of_the_edges_r2scan": {"valence": {"O 2p": 0.98, "Al 3p": 0.007}, "conduction": {"O 2s": 0.285, "O 2p": 0.089, "In 5s": 0.167, "Al 3s": 0.142, "Al 3p": 0.008, "Ga 4s": 0.295, "Ga 4p": 0.01}}, "gap_eV": {"r²SCAN": 3.41, "HSE06": 4.504, "dielectric-dependent hybrid": 5.674, "that hybrid with spin–orbit coupling": 5.675}, "structure_before_relaxing_A": {"symbols": ["O", "O", "O", "O", "O", "O", "O", "O", "O", "O", "O", "O", "In", "Al", "Al", "Al", "Al", "Ga", "Ga", "Ga"], "cell": [[14.857613, 0.0, 0.0], [0.0, 3.054, 0.0], [3.385789, 0.0, 4.625517]], "positions": [[3.305083, 0.0, 1.003737], [10.73389, 1.527, 1.003737], [13.15098, 0.0, 1.017614], [5.722174, 1.527, 1.017614], [8.26661, 0.0, 1.225762], [15.695416, 1.527, 1.225762], [9.976792, 0.0, 3.399755], [2.547985, 1.527, 3.399755], [5.092421, 0.0, 3.607903], [12.521228, 1.527, 3.607903], [14.938318, 0.0, 3.62178], [7.509512, 1.527, 3.62178], [5.071903, 0.0, 0.027753], [12.50071, 1.527, 0.027753], [13.171499, 0.0, 4.597764], [5.742692, 1.527, 4.597764], [14.823956, 0.0, 1.780824], [7.39515, 1.527, 1.780824], [3.419445, 0.0, 2.844693], [10.848252, 1.527, 2.844693]]}, "structure_after_relaxing_A": {"symbols": ["O", "O", "O", "O", "O", "O", "O", "O", "O", "O", "O", "O", "In", "Al", "Al", "Al", "Al", "Ga", "Ga", "Ga"], "cell": [[14.857613, 0.0, 0.0], [0.0, 3.054, 0.0], [3.477282, 0.0, 4.620223]], "positions": [[3.106877, -0.0, 1.029941], [10.865691, 1.527, 0.937389], [13.202518, 0.0, 0.966845], [5.833611, 1.527, 1.146025], [8.46111, 0.0, 1.200402], [15.58738, 1.527, 1.24327], [10.244548, 0.0, 3.337406], [2.509652, 1.527, 3.427957], [4.998366, -0.0, 3.725041], [12.714729, 1.527, 3.66982], [15.008038, -0.0, 3.578076], [7.377744, 1.527, 3.576817], [5.046749, -0.0, -0.019181], [12.509828, 1.527, -0.001706], [13.386168, 0.0, 4.589188], [5.656191, 1.527, 4.641791], [14.812426, -0.0, 1.763803], [7.549567, 1.527, 1.717776], [3.367433, -0.0, 2.881376], [11.110322, 1.527, 2.790193]]}}, {"material": "β-Al₀.₅In₀.₂₅Ga₁.₂₅O₃", "is_an_ordered_model_of_an_alloy": true, "strains_along_the_cell_vectors_in_the_plane_percent": [0.0, 0.0], "principal_strains_in_the_plane_percent": [-0.0, -0.0], "strain_along_the_growth_percent": -0.01, "mean_bonds_A": {"In–O": 2.135, "Al–O": 1.958, "Ga–O": 1.999, "Ga–O in tetrahedra": 1.847}, "electronic_permittivity_r2scan": 3.6, "share_of_exact_exchange": 0.278, "orbitals_of_the_edges_r2scan": {"valence": {"O 2p": 0.983, "Ga 3d": 0.009}, "conduction": {"O 2s": 0.294, "O 2p": 0.064, "In 5s": 0.136, "Al 3s": 0.077, "Ga 4s": 0.416, "Ga 4p": 0.008}}, "gap_eV": {"r²SCAN": 3.014, "HSE06": 4.116, "dielectric-dependent hybrid": 5.126, "that hybrid with spin–orbit coupling": 5.127}, "structure_before_relaxing_A": {"symbols": ["O", "O", "O", "O", "O", "O", "O", "O", "O", "O", "O", "O", "In", "Al", "Ga", "Al", "Ga", "Ga", "Ga", "Ga"], "cell": [[14.857613, 0.0, 0.0], [0.0, 3.054, 0.0], [3.433897, 0.0, 4.691582]], "positions": [[3.315523, 0.0, 1.018073], [10.744329, 1.527, 1.018073], [13.161564, 0.0, 1.032148], [5.732758, 1.527, 1.032148], [8.279359, 0.0, 1.243269], [15.708165, 1.527, 1.243269], [10.012151, 0.0, 3.448313], [2.583345, 1.527, 3.448313], [5.129946, 0.0, 3.659434], [12.558752, 1.527, 3.659434], [14.975987, 0.0, 3.673509], [7.547181, 1.527, 3.673509], [5.072192, 0.0, 0.028149], [12.500998, 1.527, 0.028149], [13.219318, 0.0, 4.663433], [5.790512, 1.527, 4.663433], [14.842478, 0.0, 1.806259], [7.413672, 1.527, 1.806259], [3.449032, 0.0, 2.885323], [10.877838, 1.527, 2.885323]]}, "structure_after_relaxing_A": {"symbols": ["O", "O", "O", "O", "O", "O", "O", "O", "O", "O", "O", "O", "In", "Al", "Ga", "Al", "Ga", "Ga", "Ga", "Ga"], "cell": [[14.857613, 0.0, 0.0], [0.0, 3.054, 0.0], [3.473208, 0.0, 4.69106]], "positions": [[3.131126, 0.0, 1.047343], [10.874902, 1.527, 0.965869], [13.163587, 0.0, 0.965325], [5.800075, 1.527, 1.178207], [8.384653, -0.0, 1.258287], [15.668472, 1.527, 1.222326], [10.211701, -0.0, 3.380832], [2.540069, 1.527, 3.489309], [5.026058, 0.0, 3.766872], [12.68661, 1.527, 3.665057], [15.06786, 0.0, 3.666198], [7.377194, 1.527, 3.649636], [5.048023, -0.0, -0.006166], [12.525536, 1.527, -0.015092], [13.348763, -0.0, 4.671065], [5.682063, 1.527, 4.692045], [14.818054, 0.0, 1.795612], [7.495318, 1.527, 1.793555], [3.390771, -0.0, 2.908948], [11.067375, 1.527, 2.815367]]}}], "superlattice": {"thicknesses_A": {"β-Al₀.₅In₀.₂₅Ga₁.₂₅O₃": 14.1, "β-AlIn₀.₂₅Ga₀.₇₅O₃": 13.9}, "atoms_held": [1, 4, 7, 10, 13, 16, 19, 22, 25, 28, 31, 34, 37, 40, 43, 46, 49, 52, 55, 58, 61, 64, 67, 70, 73, 76, 79, 82, 85, 88, 91, 94, 97, 100, 103, 106, 109, 112, 115, 118], "structure_before_relaxing_A": {"symbols": ["O", "O", "O", "O", "O", "O", "O", "O", "O", "O", "O", "O", "O", "O", "O", "O", "O", "O", "O", "O", "O", "O", "O", "O", "O", "O", "O", "O", "O", "O", "O", "O", "O", "O", "O", "O", "In", "In", "In", "Al", "Al", "Al", "Ga", "Ga", "Ga", "Al", "Al", "Al", "Ga", "Ga", "Ga", "Ga", "Ga", "Ga", "Ga", "Ga", "Ga", "Ga", "Ga", "Ga", "O", "O", "O", "O", "O", "O", "O", "O", "O", "O", "O", "O", "O", "O", "O", "O", "O", "O", "O", "O", "O", "O", "O", "O", "O", "O", "O", "O", "O", "O", "O", "O", "O", "O", "O", "O", "In", "In", "In", "Al", "Al", "Al", "Al", "Al", "Al", "Al", "Al", "Al", "Al", "Al", "Al", "Ga", "Ga", "Ga", "Ga", "Ga", "Ga", "Ga", "Ga", "Ga"], "cell": [[14.857613, 0.0, 0.0], [0.0, 3.054, 0.0], [5.993857, 0.0, 27.933849]], "positions": [[3.131126, 0.0, 1.047343], [6.604334, 0.0, 5.738403], [10.077542, 0.0, 10.429463], [10.874902, 1.527, 0.965869], [14.34811, 1.527, 5.656929], [2.963705, 1.527, 10.347989], [13.163587, 0.0, 0.965325], [1.779182, 0.0, 5.656385], [5.25239, 0.0, 10.347445], [5.800075, 1.527, 1.178207], [9.273283, 1.527, 5.869267], [12.746491, 1.527, 10.560327], [8.384653, 0.0, 1.258287], [11.857861, 0.0, 5.949347], [15.331069, 0.0, 10.640407], [0.810859, 1.527, 1.222326], [4.284067, 1.527, 5.913386], [7.757275, 1.527, 10.604446], [10.211701, 0.0, 3.380832], [13.684909, 0.0, 8.071892], [17.158117, 0.0, 12.762952], [2.540069, 1.527, 3.489309], [6.013277, 1.527, 8.180369], [9.486485, 1.527, 12.871429], [5.026058, 0.0, 3.766872], [8.499266, 0.0, 8.457932], [11.972474, 0.0, 13.148992], [12.68661, 1.527, 3.665057], [16.159818, 1.527, 8.356117], [4.775413, 1.527, 13.047177], [15.06786, 0.0, 3.666198], [3.683455, 0.0, 8.357258], [7.156663, 0.0, 13.048318], [7.377194, 1.527, 3.649636], [10.850402, 1.527, 8.340696], [14.32361, 1.527, 13.031756], [11.04188, 0.0, 27.927683], [8.521231, 0.0, 4.684894], [11.994439, 0.0, 9.375954], [18.519393, 1.527, 27.918757], [1.141131, 1.527, 4.675968], [4.614339, 1.527, 9.367028], [13.348763, 0.0, 4.671065], [16.821971, 0.0, 9.362125], [5.437566, 0.0, 14.053185], [5.682063, 1.527, 4.692045], [9.155271, 1.527, 9.383105], [12.628479, 1.527, 14.074165], [14.818054, 0.0, 1.795612], [3.433649, 0.0, 6.486672], [6.906857, 0.0, 11.177732], [7.495318, 1.527, 1.793555], [10.968526, 1.527, 6.484615], [14.441734, 1.527, 11.175675], [3.390771, 0.0, 2.908948], [6.863979, 0.0, 7.600008], [10.337187, 0.0, 12.291068], [11.067375, 1.527, 2.815367], [14.540583, 1.527, 7.506427], [3.156178, 1.527, 12.197487], [13.526501, 0.0, 15.103121], [17.003783, 0.0, 19.723344], [5.623452, 0.0, 24.343567], [6.427702, 1.527, 15.010569], [9.904984, 1.527, 19.630792], [13.382266, 1.527, 24.251015], [8.764529, 0.0, 15.040025], [12.241811, 0.0, 19.660248], [15.719093, 0.0, 24.280471], [16.253235, 1.527, 15.219205], [4.872904, 1.527, 19.839428], [8.350186, 1.527, 24.459651], [4.023121, 0.0, 15.273582], [7.500403, 0.0, 19.893805], [10.977685, 0.0, 24.514028], [11.149391, 1.527, 15.31645], [14.626673, 1.527, 19.936673], [18.103955, 1.527, 24.556896], [5.806559, 0.0, 17.410586], [9.283841, 0.0, 22.030809], [12.761123, 0.0, 26.651032], [12.929276, 1.527, 17.501137], [16.406558, 1.527, 22.12136], [19.88384, 1.527, 26.741583], [15.41799, 0.0, 17.798221], [18.895272, 0.0, 22.418444], [7.514941, 0.0, 27.038667], [8.27674, 1.527, 17.743], [11.754022, 1.527, 22.363223], [15.231304, 1.527, 26.983446], [10.570049, 0.0, 17.651256], [14.047331, 0.0, 22.271479], [17.524613, 0.0, 26.891702], [17.797368, 1.527, 17.649997], [6.417037, 1.527, 22.27022], [9.894319, 1.527, 26.890443], [15.466373, 0.0, 14.053999], [4.086042, 0.0, 18.674222], [7.563324, 0.0, 23.294445], [8.071839, 1.527, 14.071474], [11.549121, 1.527, 18.691697], [15.026403, 1.527, 23.31192], [8.948179, 0.0, 18.662368], [12.425461, 0.0, 23.282591], [15.902743, 0.0, 27.902814], [16.075815, 1.527, 18.714971], [19.553097, 1.527, 23.335194], [2.178909, 1.527, 0.021568], [10.374437, 0.0, 15.836983], [13.851719, 0.0, 20.457206], [17.329001, 0.0, 25.077429], [17.969191, 1.527, 15.790956], [6.58886, 1.527, 20.411179], [10.066142, 1.527, 25.031402], [13.787057, 0.0, 16.954556], [17.264339, 0.0, 21.574779], [5.884008, 0.0, 26.195002], [6.672333, 1.527, 16.863373], [10.149615, 1.527, 21.483596], [13.626897, 1.527, 26.103819]]}, "structure_after_relaxing_A": {"symbols": ["O", "O", "O", "O", "O", "O", "O", "O", "O", "O", "O", "O", "O", "O", "O", "O", "O", "O", "O", "O", "O", "O", "O", "O", "O", "O", "O", "O", "O", "O", "O", "O", "O", "O", "O", "O", "In", "In", "In", "Al", "Al", "Al", "Ga", "Ga", "Ga", "Al", "Al", "Al", "Ga", "Ga", "Ga", "Ga", "Ga", "Ga", "Ga", "Ga", "Ga", "Ga", "Ga", "Ga", "O", "O", "O", "O", "O", "O", "O", "O", "O", "O", "O", "O", "O", "O", "O", "O", "O", "O", "O", "O", "O", "O", "O", "O", "O", "O", "O", "O", "O", "O", "O", "O", "O", "O", "O", "O", "In", "In", "In", "Al", "Al", "Al", "Al", "Al", "Al", "Al", "Al", "Al", "Al", "Al", "Al", "Ga", "Ga", "Ga", "Ga", "Ga", "Ga", "Ga", "Ga", "Ga"], "cell": [[14.857613, 0.0, 0.0], [0.0, 3.054, 0.0], [5.993857, 0.0, 27.933849]], "positions": [[3.135745, 0.0, 1.057017], [6.604334, 0.0, 5.738403], [10.075423, -0.0, 10.41897], [10.827987, 1.527, 0.945529], [14.34811, 1.527, 5.656929], [2.964041, 1.527, 10.347012], [13.12327, 0.0, 0.967732], [1.779182, 0.0, 5.656385], [5.253473, 0.0, 10.349369], [5.84417, 1.527, 1.180327], [9.273283, 1.527, 5.869267], [12.738546, 1.527, 10.557203], [8.449344, -0.0, 1.229275], [11.857861, 0.0, 5.949347], [15.328132, -0.0, 10.637814], [0.792458, 1.527, 1.22309], [4.284067, 1.527, 5.913386], [7.756291, 1.527, 10.599048], [10.217986, -0.0, 3.380523], [13.684909, 0.0, 8.071892], [17.165952, -0.0, 12.758616], [2.538073, 1.527, 3.490619], [6.013277, 1.527, 8.180369], [9.481646, 1.527, 12.848797], [5.028093, 0.0, 3.76711], [8.499266, 0.0, 8.457932], [11.942177, 0.0, 13.155691], [12.684221, 1.527, 3.656651], [16.159818, 1.527, 8.356117], [4.794212, 1.527, 13.039433], [15.062863, -0.0, 3.66379], [3.683455, 0.0, 8.357258], [7.177391, -0.0, 13.047718], [7.392575, 1.527, 3.63398], [10.850402, 1.527, 8.340696], [14.301546, 1.527, 13.018161], [11.055504, 0.0, 27.94727], [8.521231, 0.0, 4.684894], [11.99269, -0.0, 9.369589], [18.466415, 1.527, 27.921993], [1.141131, 1.527, 4.675968], [4.61566, 1.527, 9.368521], [13.344714, -0.0, 4.667779], [16.821971, 0.0, 9.362125], [5.46803, -0.0, 14.043726], [5.685748, 1.527, 4.688853], [9.155271, 1.527, 9.383105], [12.588207, 1.527, 14.080275], [14.791382, -0.0, 1.793966], [3.433649, 0.0, 6.486672], [6.910457, 0.0, 11.180143], [7.551345, 1.527, 1.772229], [10.968526, 1.527, 6.484615], [14.435192, 1.527, 11.165142], [3.39003, 0.0, 2.919218], [6.863979, 0.0, 7.600008], [10.32339, -0.0, 12.274831], [11.064197, 1.527, 2.799366], [14.540583, 1.527, 7.506427], [3.169757, 1.527, 12.196267], [13.519165, -0.0, 15.092797], [17.003783, 0.0, 19.723344], [5.624971, 0.0, 24.35444], [6.474886, 1.527, 15.031145], [9.904984, 1.527, 19.630792], [13.380932, 1.527, 24.252064], [8.802444, -0.0, 15.036572], [12.241811, 0.0, 19.660248], [15.71688, -0.0, 24.278827], [16.205444, 1.527, 15.217746], [4.872904, 1.527, 19.839428], [8.357968, 1.527, 24.461933], [3.955107, 0.0, 15.300934], [7.500403, 0.0, 19.893805], [10.979762, 0.0, 24.51615], [11.166465, 1.527, 15.315882], [14.626673, 1.527, 19.936673], [18.103401, 1.527, 24.562452], [5.80017, -0.0, 17.409874], [9.283841, 0.0, 22.030809], [12.748822, 0.0, 26.654987], [12.932254, 1.527, 17.500477], [16.406558, 1.527, 22.12136], [19.886101, 1.527, 26.765617], [15.415749, 0.0, 17.799323], [18.895272, 0.0, 22.418444], [7.542222, -0.0, 27.030981], [8.27963, 1.527, 17.750094], [11.754022, 1.527, 22.363223], [15.207889, 1.527, 26.993196], [10.574649, 0.0, 17.653007], [14.047331, 0.0, 22.271479], [17.501073, 0.0, 26.892986], [17.781656, 1.527, 17.665185], [6.417037, 1.527, 22.27022], [9.912997, 1.527, 26.90363], [15.449104, -0.0, 14.034119], [4.086042, 0.0, 18.674222], [7.564908, 0.0, 23.300814], [8.122695, 1.527, 14.069051], [11.549121, 1.527, 18.691697], [15.024827, 1.527, 23.311157], [8.952277, 0.0, 18.665282], [12.425461, 0.0, 23.282591], [15.870968, 0.0, 27.913046], [16.071788, 1.527, 18.718935], [19.553097, 1.527, 23.335194], [2.216004, 1.527, 0.014217], [10.398705, 0.0, 15.837947], [13.851719, 0.0, 20.457206], [17.323878, -0.0, 25.075614], [17.91029, 1.527, 15.811242], [6.58886, 1.527, 20.411179], [10.072149, 1.527, 25.041662], [13.788431, -0.0, 16.943656], [17.264339, 0.0, 21.574779], [5.894635, 0.0, 26.212085], [6.675439, 1.527, 16.87884], [10.149615, 1.527, 21.483596], [13.610193, 1.527, 26.10591]]}}, "run_times": ["r²SCAN relaxation of a strained layer in the DFT code (20 atoms): 65 s on 16 vCPUs (Intel Xeon).", "r²SCAN bands and permittivity of a strained layer in the DFT code (20 atoms): 142 s on 16 vCPUs (Intel Xeon).", "r²SCAN, HSE06, dielectric-dependent hybrid and spin–orbit levels of a strained layer in the DFT code (20 atoms): 50 s on 16 vCPUs (AMD EPYC).", "r²SCAN relaxation of a strained layer in the DFT code (20 atoms): 45 s on 16 vCPUs (AMD EPYC).", "r²SCAN bands and permittivity of a strained layer in the DFT code (20 atoms): 155 s on 16 vCPUs (AMD EPYC).", "r²SCAN, HSE06, dielectric-dependent hybrid and spin–orbit levels of a strained layer in the DFT code (20 atoms): 79 s on 16 vCPUs (AMD EPYC).", "r²SCAN relaxation of the superlattice (120 atoms): 71 s on 16 vCPUs (AMD EPYC)."]}